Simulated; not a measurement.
{"formula": "NiRhAl2", "space_group": "P4/mmm", "property": "electric field gradients and quadrupole couplings", "method": {"name": "r²SCAN", "program": "our DFT code", "known_error": "In our tests on 74 crystals, 83 quadrupole couplings of various elements lay typically 10% from the measured ones, and within 25% four times in five, though small ones can be far off."}, "notes": ["The gradients are for atoms at rest. Vzz is the tensor's principal value of largest size. A coupling is the size of eQVzz/h, for the isotope's tabulated quadrupole moment Q (Stone, IAEA, INDC(NDS)-0833, 2021).", "The gradient at Ni is less sure than the known error says. In our repeats of gradients over 0.3 × 10²¹ V/m² that passed our other checks, our DFT code's and VASP's sizes differed by over a quarter at 17 of 48 sites of Ni and 12 of 44 of Ir, against 4% of all others."], "caution": "Some of these results are doubtful; see the notes after them.", "values": {"sites": {"Ni": {"Vzz_1e21_V_per_m2": -0.4, "asymmetry": 0.0, "isotope": "61Ni", "quadrupole_coupling_size_MHz": 1.57, "highest_NQR_line_MHz": 0.785}, "Rh": {"Vzz_1e21_V_per_m2": 2.65, "asymmetry": 0.0}, "Al": {"Vzz_1e21_V_per_m2": -0.24, "asymmetry": 0.0, "Vzz_axis": "along c (towards a neighbouring Al)", "isotope": "27Al", "quadrupole_coupling_size_MHz": 0.867, "highest_NQR_line_MHz": 0.26}}}, "structure": {"cell": {"a": 2.939, "c": 5.796}, "sites": [["Ni", "1a", 0, 0, 0], ["Rh", "1b", 0, 0, 0.5], ["Al", "2h", 0.5, 0.5, 0.2391]], "relaxed_in": "r²SCAN", "starting_structure": "a calculated one, made by putting other elements into a structure from the Materials Project or the Crystallography Open Database and relaxing it with the learned potential PET-OMat"}, "ground_state": {"method": "r²SCAN", "program": "our DFT code", "energy_above_hull_meV_per_atom": 24, "magnetic_order": "none"}, "notes_on_the_results": {"notes": ["By Löwdin's projections, Al's p orbital along the axis of Vzz holds 0.78 electrons, and the two across it 0.77 each on average. These counts move charge from anions to cations, so they compare only between sites with like neighbours, and to about 0.03 electron. In our tests an imbalance of under 0.2 electron followed the gradient poorly.", "At Ni and Rh, a coarser mesh of k-points may change the gradient by up to a quarter, or by 0.04 × 10²¹ V/m² where it is small."]}, "run_times": {"this_property": ["Our DFT code, r²SCAN single point with electric field gradients (4 atoms, 20,184 k-points): 14 s on 16 vCPUs (AMD EPYC).", "Our DFT code, r²SCAN single point with electric field gradients (4 atoms, 7,938 k-points): 17 s on 4 vCPUs (AMD EPYC).", "Our DFT code, r²SCAN single point (4 atoms, 4,096 k-points): 16 s on 4 vCPUs (AMD EPYC).", "Together these used 5.9 vCPU-minutes."]}}